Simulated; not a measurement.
{"formula": "Mg8InSn4", "space_group": "Pm-3m", "property": "plasma frequency and Fermi velocity", "method": {"name": "r²SCAN", "program": "The DFT code and BoltzTraP2 26.3.1", "known_error": "In our tests on 28 metals, its plasma frequencies missed the measured ones by 13% in the median and were mostly too high, most of all in the magnets Fe and FeSn, at 1.7 and 2.6 times the measured."}, "notes": ["BoltzTraP2 interpolated the bands from 85 irreducible k-points. The sums over the Fermi surface are at 300 K, without spin–orbit coupling. The plasma frequency is Drude's, unscreened. All electrons are taken to have one mean free path λ, which isn't calculated. Correlations that make electrons heavier are left out."], "structure": {"cell": {"a": 6.9}, "sites": [["Mg", "8g", 0.2547, 0.2547, 0.2547], ["In", "1a", 0, 0, 0], ["Sn", "1b", 0.5, 0.5, 0.5], ["Sn", "3d", 0.5, 0, 0]], "relaxed_in": "r²SCAN", "starting_structure": "a calculated one from the Alexandria database"}, "values": {"plasma_frequency_eV": 4.21, "rms_fermi_velocity_1e5_m_per_s": 7.69, "resistivity_times_mean_free_path_1e-16_ohm_m2": 23.0}, "ground_state": {"method": "r²SCAN", "program": "dft", "energy_above_hull_meV_per_atom": 79, "magnetic_order": "none"}, "notes_on_the_results": {"notes": ["On their own k-mesh, these sums have 0.29 states per eV and atom at the Fermi level."]}, "run_times": {"this_property": ["r²SCAN single point with band energies, 2 runs (13 atoms, 128 k-points): 17 s (bands at 19 k-points) and 19 s (bands at 40 k-points) on 4 vCPUs (AMD EPYC).", "r²SCAN single point with band energies, 3 runs (13 atoms, 128 k-points): from 10 s (bands at 85 k-points) to 18 s (bands at 320 k-points) on 16 vCPUs (AMD EPYC), summing to 45 s.", "BoltzTraP2, band interpolation and Boltzmann transport, 3 runs (13 atoms, 5 bands): from 6 s (19 irreducible k-points) to 9 s (85 irreducible k-points) on 4 vCPUs (Intel Xeon), summing to 24 s.", "Together these used 16 vCPU-minutes."]}}